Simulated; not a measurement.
{"subject": "A step of wet etching: the Si–O bond of SiH(CH₃)₂–OSiH₃, attacked in water by HF with H₃O⁺, with 3 further water molecules", "context": "The cluster is a free molecule that stands for one site of a silylated oxide or low-k film, with no lattice to hold it. The etchant is met in acidified HF. Clusters and etchants are crossed systematically, so this needn't be a workable etch, and one step's rate isn't a film's etch rate.", "cluster_smiles": "C[SiH:1](C)[O:2][SiH3]", "etchant_smiles": "[FH:3].[OH3+]", "numbered_atoms": "1 is the centre, 2 leaves it, and 3 or an atom like it attacks. Protons on N, O, S and halogens are free to move, so the names are of the starting forms.", "total_charge": 1, "method": {"search": "A learned potential (OrbMol-v2), with a correction for the solvent that we fitted to DFT, searched at random for the complexes, intermediates and saddles, with protons passing directly or by way of the other molecules. It kept only paths on which the named etchant breaks the named bond, though a water may bind the centre too, and which leave the cluster's other bonds whole. So an attack by another of the molecules, on another bond or on a capping group may be faster. Most of that search ran on a quicker network that we taught to copy the potential, which then refined the lowest. All structures are closed shells, so no path by way of radicals, or of the solid's own electrons and holes, was searched.", "structures_and_vibrations": "B3LYP-D4 in PySCF, in a C-PCM continuum of water with SMD's radii (but at least 2 Å for metals), then converged the lowest candidates, followed each saddle downhill to both its ends by relaxations in short steps, and gave the vibrations, by differences of its forces. Its basis is def2-SVP on H to F, and def2-TZVP on heavier atoms without the main groups' f functions, with diffuse functions on N, chalcogens and halogens. Every structure, vibration and energy here is from DFT or beyond. ", "energies": "Final energies are single points by PySCF, in the def2-TZVPD basis with density fitting, in SMD's continuum of water at 25 °C, with SMD18's radii for Br and I and at least 2 Å for each metal. Elements past Kr have def2's scalar-relativistic core potentials, and there is no other relativity, no spin–orbit coupling and no counterpoise correction. The second continuum is C-PCM, with 1.2 times the van der Waals radii (1.32 Å for H, and at least 2.4 Å for metals) and no surface tensions. The values in a vacuum are on the same structures. There most ions with two or more negative charges don't bind their last electrons, which only the basis holds in. CCSD(T) is a composite estimate of its basis limit in a vacuum, with ωB97M-V's solvation energy added: Hartree–Fock in quadruple zeta, MP2's correlation extrapolated from triple and quadruple zeta (both by PySCF), and Psi4's DLPNO-CCSD(T) less its local MP2 in triple zeta, with its normal cut-offs, but for a tight one on pairs and looser ones on triples. The bases are jun-cc-pV(n+d)Z for H, B to F and Al to Cl, cc-pwCVnZ for the d block, and aug-cc-pwCVnZ less its highest diffuse shell for the heavier p block, with core potentials from Cu on. The d block's outer cores and the heavier p block's d shells are correlated, and other cores are frozen. On 14 small reactions of ours, the local approximation was 0.014 eV (0.6% of their mean size) from canonical CCSD(T) on average, and at most 0.04 eV (3%), and bound every complex a little too weakly.", "charges_and_bond_orders": "Charges, Wiberg's bond orders (both in intrinsic atomic orbitals) and frontier levels are ωB97M-V's in SMD. Atoms are numbered by their lines in that point's own structure, and angles are in degrees.", "free_energies": "A free energy adds to each method's energy the zero-point and thermal terms of a rigid rotor and harmonic oscillator, with Grimme's free-rotor entropy for soft modes, at 1 mol/L. Each state is the lowest arrangement that was found for it, with no symmetry number or entropy of conformers, so values are for one bond. Changes of conformer and of hydrogen bonds, the moves of protons away from an intermediate's centre or within the reactants' and products' complexes, and a metal's uptake of water are all taken to be fast.", "barriers_and_rates": "The barrier is the largest rise in free energy along the path, from the separate reactants, their complex, or any intermediate that is reached before that rise's top. B3LYP-D4, with estimated thermal terms, judges which minima off the path are so reached. But where such a minimum seemed deep enough to raise the barrier, and its way in lay within about 30 kJ/mol of that top, ωB97M-V at 25 °C settles it for all methods. Every method's barrier is along the path that is lowest by ωB97M-V, which needn't be its own lowest. Rates are Eyring's, with no tunnelling or recrossing. The continuum is that of pure water at 25 °C at every temperature, which is a rough stand-in for a hot or concentrated bath, and its own entropy is counted in the energy. Bringing molecules together costs a gas's entropy here, so a barrier from the separate reactants probably grows too fast with temperature, by roughly 15 kJ/mol in 100 K, and these rates give no reliable activation energy."}, "known_errors": "These calculations missed their check against measurements, in every method. On 31 measured rates of molecules in water, ωB97M-V's barriers are 13 kJ/mol (17%) off on average, which is over a hundredfold in rate. It orders 49 of 53 clearly different pairs of molecules' rates rightly, but its differences are about as far off as the measured ones are large. Against 19 etch rates of Si, Ge and their compounds, each taken as one site's barrier, it's 27 kJ/mol (30%) off, and orders only 16 of 21 clear pairs rightly, so it doesn't predict selectivities. Its 22 activation energies are 30 kJ/mol (51%) too low on average. No molecule tested an oxidation, fluoride's attack on Si, or any bond of Si or Ge but Si–O, and nothing tested HfO₂, ZrO₂, a low-k film or any III–V compound but AlN. For Si–O bonds, ωB97M-V's barriers are 13 kJ/mol (19%) too high on average for four methylsiloxanes with H₃O⁺ and OH⁻, but 30 (30%) too low against six etch rates of silica. In our own tests, three new searches in place of the one, with an earlier and less thorough way of following them up, moved 102 barriers by 4 kJ/mol (6%) on average, 13 of them by over 10, and by at most 26. Converging and vibrating the structures again in a triple-zeta basis on every atom moved 21 smaller cases' barriers by 1.2 kJ/mol (1.4%) on average, and by at most 4. The forces leave out the grid's response. Adding it, on a finer grid, moved 34 structures' free energies by 0.3 kJ/mol on average (0.4% of a typical barrier), and by at most 3.", "separate_reactants": {"about": "The zero of every level is the cluster alone at 1 mol/L, and the etchant together with its waters at 1 mol/L, each in the continuum. That leaves out the coming together of HF and H₃O⁺ from a dilute bath, whose free energy is +21 kJ/mol by ωB97M-V at 1 mol/L, from three waters round each.", "cluster": {"centre": "Si2", "centre's_charge": 1.42, "centre's_neighbours": [{"atoms": "Si2–O4", "group": "O(Si), which leaves", "length_ang": 1.663, "bond_order": 0.71, "charge": -1.01, "hydrogen_bonds_accepted": 0}, {"atoms": "Si2–C1", "group": "CH₃", "length_ang": 1.86, "bond_order": 0.84, "charge": -0.92, "angle_from_the_leaving_atom": 109}, {"atoms": "Si2–C3", "group": "CH₃", "length_ang": 1.86, "bond_order": 0.84, "charge": -0.92, "angle_from_the_leaving_atom": 110}, {"atoms": "Si2–H9", "group": "H", "length_ang": 1.488, "bond_order": 0.89, "charge": -0.2, "angle_from_the_leaving_atom": 105}], "highest_filled_eV": -10.394, "lowest_empty_eV": 1.067}, "etchant_with_its_waters": {"molecules": "HF + H₃O⁺ + 3 H₂O", "highest_filled_eV": -12.274, "imaginary_modes_counted_as_real_per_cm": ["30i"]}}, "mechanism": "direct: no adduct of the new group was found to lie on the path", "lowest_path_found": [{"point": "the reactants' complex", "molecules": "Si₂C₂H₁₀O + HF + H₃O⁺ + 3 H₂O", "free_energy_at_25_C_kJ_per_mol": {"ωB97M-V": 30.4, "PBE0-D3(BJ)": 27.1, "r²SCAN-D4": 30.0, "LC-ωPBE-D3(BJ)": 30.2, "ωB97M-V in C-PCM": 34.9}, "energy_without_thermal_terms_by_ωB97M-V_kJ_per_mol": -30.8, "centre": "Si2", "centre's_charge": 1.4, "centre's_neighbours": [{"atoms": "Si2–O4", "group": "O(Si), which leaves", "length_ang": 1.694, "bond_order": 0.67, "charge": -0.99, "hydrogen_bonds_accepted": 1}, {"atoms": "Si2–C1", "group": "CH₃", "length_ang": 1.855, "bond_order": 0.86, "charge": -0.91, "angle_from_the_leaving_atom": 108}, {"atoms": "Si2–C3", "group": "CH₃", "length_ang": 1.854, "bond_order": 0.86, "charge": -0.9, "angle_from_the_leaving_atom": 108}, {"atoms": "Si2–H14", "group": "H", "length_ang": 1.488, "bond_order": 0.89, "charge": -0.18, "angle_from_the_leaving_atom": 105}]}, {"point": "saddle 1", "what": "Between the two ends of its descents, Si2–F6 forms, Si2–O4 breaks, H21 moves from F6 to O9 and H26 moves from O8 to O4.", "unstable_mode_per_cm": "205i", "that_mode_mostly_changes": ["O4–H26", "Si2–F6", "F6–H21", "O8–H26"], "free_energy_at_25_C_kJ_per_mol": {"ωB97M-V": 70.7, "PBE0-D3(BJ)": 74.5, "r²SCAN-D4": 71.5, "LC-ωPBE-D3(BJ)": 71.5, "ωB97M-V in C-PCM": 90.8}, "energy_without_thermal_terms_by_ωB97M-V_kJ_per_mol": 14.8, "centre": "Si2", "centre's_charge": 1.37, "centre's_neighbours": [{"atoms": "Si2–O4", "group": "O(Si), which leaves", "length_ang": 1.846, "bond_order": 0.47, "charge": -0.95, "hydrogen_bonds_accepted": 1}, {"atoms": "Si2–C1", "group": "CH₃", "length_ang": 1.871, "bond_order": 0.85, "charge": -0.89, "angle_from_the_leaving_atom": 94}, {"atoms": "Si2–C3", "group": "CH₃", "length_ang": 1.872, "bond_order": 0.85, "charge": -0.89, "angle_from_the_leaving_atom": 96}, {"atoms": "Si2–F6", "group": "F", "length_ang": 2.02, "bond_order": 0.28, "charge": -0.6, "hydrogen_bonds_accepted": 1, "angle_from_the_leaving_atom": 172}, {"atoms": "Si2–H14", "group": "H", "length_ang": 1.483, "bond_order": 0.88, "charge": -0.19, "angle_from_the_leaving_atom": 91}], "other_changing_bonds": [{"atoms": "O4–H26", "length_ang": 1.333, "bond_order": 0.3}, {"atoms": "F6–H21", "length_ang": 1.291, "bond_order": 0.28}, {"atoms": "O8–H26", "length_ang": 1.11, "bond_order": 0.52}, {"atoms": "O9–H21", "length_ang": 1.091, "bond_order": 0.54}]}, {"point": "the products' complex", "molecules": "SiC₂H₇F + SiH₄O + H₃O⁺ + 3 H₂O", "free_energy_at_25_C_kJ_per_mol": {"ωB97M-V": 12.2, "PBE0-D3(BJ)": 16.0, "r²SCAN-D4": 17.9, "LC-ωPBE-D3(BJ)": 17.8, "ωB97M-V in C-PCM": 13.8}, "energy_without_thermal_terms_by_ωB97M-V_kJ_per_mol": -47.1, "centre": "Si2", "centre's_charge": 1.48, "centre's_neighbours": [{"atoms": "Si2–O4", "group": "OH(Si), which leaves", "length_ang": 3.911, "bond_order": 0, "charge": -0.88, "hydrogen_bonds_accepted": 1}, {"atoms": "Si2–C1", "group": "CH₃", "length_ang": 1.849, "bond_order": 0.86, "charge": -0.92}, {"atoms": "Si2–C3", "group": "CH₃", "length_ang": 1.85, "bond_order": 0.87, "charge": -0.92}, {"atoms": "Si2–F6", "group": "F", "length_ang": 1.659, "bond_order": 0.59, "charge": -0.58, "hydrogen_bonds_accepted": 1}, {"atoms": "Si2–H14", "group": "H", "length_ang": 1.482, "bond_order": 0.88, "charge": -0.2}]}], "barrier": {"at_25_C_kJ_per_mol": {"ωB97M-V": 70.7, "PBE0-D3(BJ)": 74.5, "r²SCAN-D4": 71.5, "LC-ωPBE-D3(BJ)": 71.5, "ωB97M-V in C-PCM": 90.8}, "range_over_the_methods_kJ_per_mol": 20.1, "that_range_as_percent_of_ωB97M-V's_barrier": 28, "by_ωB97M-V_it_runs": "from the separate reactants to saddle 1", "its_parts_by_ωB97M-V_kJ_per_mol": {"energy_in_a_vacuum": 48.6, "the_continuum": -33.8, "zero_point_energy": 5.4, "thermal_enthalpy": 2.0, "minus_T_times_entropy": 48.5}, "the_same_rise_by_the_structures'_B3LYP-D4_kJ_per_mol": 86.3}, "rates": [{"celsius": 25, "barrier_by_ωB97M-V_kJ_per_mol": 70.7, "log10_of_the_rate_per_second_with_1_mol_per_L_of_etchant_with_its_parts_together": {"ωB97M-V": 0.4, "PBE0-D3(BJ)": -0.3, "r²SCAN-D4": 0.3, "LC-ωPBE-D3(BJ)": 0.3, "ωB97M-V in C-PCM": -3.1}}, {"celsius": 80, "barrier_by_ωB97M-V_kJ_per_mol": 80.1, "log10_of_the_rate_per_second_with_1_mol_per_L_of_etchant_with_its_parts_together": {"ωB97M-V": 1.0, "PBE0-D3(BJ)": 0.5, "r²SCAN-D4": 0.9, "LC-ωPBE-D3(BJ)": 0.9, "ωB97M-V in C-PCM": -1.9}}], "net_reaction": {"about": "That bond's reaction with the neutral reagent, between separate molecules in the continuum with no explicit water, each at 1 mol/L but for water, which is pure. Against eight measured equilibria, ωB97M-V's net reactions are 28 kJ/mol (109%) too favourable for the four in which HF replaces a borate's OH, and 6 (47%) off on average for the rest. Against the NBS tables (Wagman et al., J. Phys. Chem. Ref. Data 11, Suppl. 2, 1982), ωB97M-V in SMD hydrates a lone HF 14 kJ/mol (43%) too weakly, and a water 4 kJ/mol (16%) too strongly, which by itself makes the side with HF too high.", "smiles": "C[SiH](C)O[SiH3] + F >> C[SiH](C)F + O[SiH3]", "free_energy_at_25_C_kJ_per_mol": {"ωB97M-V": -33.8, "PBE0-D3(BJ)": -31.1, "r²SCAN-D4": -35.8, "LC-ωPBE-D3(BJ)": -30.5, "CCSD(T)": -30.9, "ωB97M-V in C-PCM": -30.4}, "energy_without_thermal_terms_by_ωB97M-V_kJ_per_mol": -29.7}, "starts_in_the_search": 10011, "series": ["Si(CH₃)₂R–OSiH₃, in which what changes is the group R on the centre", "SiH(CH₃)₂–OSiH₃ with each etchant"], "structures_ang": {"the separate cluster": ["C -0.724 -1.777 -0.343", "Si -0.643 -0.204 0.646", "C 0.834 -0.171 1.776", "O -0.582 1.098 -0.388", "Si 0.259 1.811 -1.601", "H -0.810 -2.647 0.330", "H 0.189 -1.904 -0.949", "H -1.593 -1.780 -1.022", "H -1.894 -0.024 1.430", "H 0.782 -1.007 2.495", "H 1.769 -0.274 1.200", "H 0.881 0.771 2.347", "H 1.596 2.244 -1.122", "H -0.504 2.995 -2.063", "H 0.440 0.869 -2.735"], "the reactants' complex": ["C -2.285 -0.629 0.723", "Si -1.176 0.674 1.438", "C -0.570 1.887 0.174", "O 0.182 -0.093 2.100", "Si 0.696 -0.318 3.669", "F 2.846 0.768 -1.108", "O -0.776 -0.243 -2.753", "O 1.783 -1.127 0.251", "O 1.495 1.189 -3.012", "O 0.371 -2.331 -1.422", "H -1.760 -1.189 -0.068", "H -2.614 -1.342 1.496", "H -3.180 -0.165 0.277", "H -1.835 1.365 2.579", "H -0.016 1.364 -0.622", "H -1.421 2.412 -0.290", "H 0.097 2.637 0.627", "H -0.328 -1.074 4.428", "H 0.922 0.997 4.314", "H 1.959 -1.085 3.599", "H -0.310 -2.870 -0.990", "H -1.441 0.199 -2.198", "H -1.231 -0.449 -3.585", "H 1.271 2.132 -3.074", "H 1.189 -0.728 0.954", "H 2.219 -0.370 -0.250", "H 0.629 0.702 -2.936", "H 2.231 0.973 -1.958", "H -0.118 -1.631 -1.924", "H 1.172 -1.652 -0.438"], "saddle 1": ["C 0.591 0.751 -1.334", "Si 0.670 -0.957 -0.573", "C -0.657 -1.468 0.646", "O 1.932 -0.488 0.691", "Si 3.436 -1.169 0.839", "F -0.521 -1.677 -2.036", "O -1.220 1.766 2.084", "O 1.303 1.293 2.241", "O -2.693 -0.756 -2.364", "O -2.924 1.329 -0.890", "H -0.172 0.845 -2.119", "H 1.571 1.012 -1.767", "H 0.377 1.493 -0.547", "H 1.587 -1.975 -1.141", "H -0.701 -2.567 0.721", "H -1.648 -1.120 0.317", "H -0.460 -1.068 1.651", "H 4.115 -0.489 1.968", "H 3.328 -2.621 1.120", "H 4.223 -0.977 -0.404", "H -1.694 -1.173 -2.228", "H -1.422 2.527 1.515", "H -1.676 1.015 1.669", "H 0.301 1.495 2.156", "H 1.783 2.105 1.998", "H 1.588 0.491 1.529", "H -2.792 -0.475 -3.290", "H -2.792 0.080 -1.772", "H -2.043 1.638 -0.623", "H -3.388 1.141 -0.058"], "the products' complex": ["C -0.652 -0.359 1.605", "Si -1.898 -0.860 0.334", "C -3.644 -0.911 0.943", "O 0.799 1.675 -0.930", "Si -0.453 2.682 -1.353", "F -1.496 -2.400 -0.138", "O 1.935 -0.522 -1.671", "O 2.118 1.709 1.409", "O 0.423 -2.532 -2.181", "O 3.191 -0.701 0.545", "H 0.372 -0.487 1.222", "H -0.767 -0.962 2.520", "H -0.789 0.702 1.871", "H -1.776 -0.076 -0.917", "H -3.962 0.104 1.233", "H -3.734 -1.564 1.826", "H -4.329 -1.276 0.161", "H -0.996 2.152 -2.622", "H -1.499 2.690 -0.302", "H 0.043 4.067 -1.550", "H 1.254 1.779 -0.051", "H 1.313 -1.319 -1.848", "H 1.389 0.314 -1.493", "H 2.453 -0.685 -0.792", "H 2.729 2.441 1.591", "H 1.529 1.665 2.180", "H -0.244 -2.661 -1.480", "H 0.934 -3.356 -2.207", "H 2.862 0.121 0.981", "H 2.896 -1.431 1.112"]}, "run_times": ["search by a learned potential (OrbMol-v2) plus a model of solvation (30 atoms): 792 s on 32 vCPUs (AMD EPYC).", "convergence of saddles, with the descents to their ends, by B3LYP-D4 in C-PCM water, in PySCF, 4 runs (30 atoms): 313 to 1,044 s each on 8 vCPUs (AMD EPYC, Intel Xeon).", "relaxation of the lowest candidates by B3LYP-D4 in C-PCM water, in PySCF, 2 runs (30 atoms): 370 to 588 s each on 8 vCPUs (AMD EPYC, Intel Xeon).", "vibrations by B3LYP-D4 in C-PCM water, in PySCF, 4 runs (30 atoms): 841 to 1,321 s each on 16 vCPUs (AMD EPYC).", "def2-TZVPD single points in PySCF, in four functionals in SMD water, and in ωB97M-V also in C-PCM and a vacuum, 10 runs (2 to 30 atoms): 11 to 945 s each on 4 vCPUs (AMD EPYC).", "search by a learned potential (OrbMol-v2) plus a model of solvation, 3 runs (11 to 15 atoms): 14 to 392 s each on 16 vCPUs (AMD EPYC).", "relaxation of the lowest candidates by B3LYP-D4 in C-PCM water, in PySCF, 5 runs (2 to 15 atoms): 12 to 165 s each on 4 vCPUs (AMD EPYC, Intel Xeon).", "vibrations by B3LYP-D4 in C-PCM water, in PySCF, 5 runs (2 to 15 atoms): 7 to 311 s each on 4 vCPUs (AMD EPYC).", "search by a learned potential (OrbMol-v2) plus a model of solvation, 2 runs (2 to 6 atoms): 11 to 18 s each on 4 vCPUs (AMD EPYC)."]}